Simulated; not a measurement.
{"formula": "LaNiSi2", "space_group": "Cmcm", "property": "relaxed structure and formation energy", "method": {"name": "r²SCAN", "program": "dft", "known_error": "On alloys and other crystals with few anions or none in our tests, it missed measured formation enthalpies by 0.05 eV per atom and volumes by 1.5% on average."}, "notes": ["A learned potential took the relaxation's first steps, and DFT finished it. No distortion of lower symmetry was looked for, except any that an order of spins or orbitals brings, so the crystal may be unstable against one.", "The hull is built from a list of measured and predicted phases of these elements, in the same method. Most of those were relaxed by a learned potential and then loosely by DFT, which in a few left the potential's cell as it was.", "In our tests the cohesive energies of 22 transition metals missed by 0.4 eV per atom on average, and a compound carries its elements' errors in proportion.", "The states at the Fermi level are averaged over about 0.1 eV.", "A label such as Si1 counts that element's sites, in the structure's order.", "The formation energy is relative to double hcp La, ferromagnetic fcc Ni and diamond Si.", "Our list of phases has no other structure of this formula, so none was compared."], "values": {"formation_energy_eV_per_atom": -0.832, "energy_above_hull_meV_per_atom": 0, "cohesive_energy_eV_per_atom": 5.31, "band_gap_eV": 0.0, "states_at_fermi_level_per_eV_per_atom": 0.41, "unenhanced_sommerfeld_coefficient_mJ_per_K2_per_mol_of_atoms": 0.97, "density_g_per_cm3": 5.85, "volume_Å3_per_atom": 17.99, "magnetic_order": "none", "dimensions_of_bonding": 3, "is_polar": false, "nearest_neighbours_Å": {"Ni–Si": 2.34, "La–Si": 3.13}, "neighbours": {"La": "10 Si at 3.13 to 3.26 Å and 4 Ni at 3.19 Å", "Ni": "5 Si (2 at 2.34, 1 at 2.35 and 2 at 2.40 Å) and 4 La at 3.19 Å", "Si1": "1 Ni at 2.35 Å, 2 Si at 2.46 Å and 6 La (4 at 3.15 and 2 at 3.26 Å)", "Si2": "4 Ni (2 at 2.34 and 2 at 2.40 Å), 4 Si at 2.94 Å and 4 La (2 at 3.13 and 2 at 3.17 Å)"}, "shortest_distances_of_other_pairs_Å": {"Ni–Ni": 3.71}, "lowest_mixture_of_other_formulas": [{"formula": "La2Ni3Si5", "space_group": "Ibam", "share_of_atoms": 0.625, "formation_energy_eV_per_atom": -0.765, "structure_is_by_analogy": true}, {"formula": "La2NiSi3", "space_group": "P6/mmm", "share_of_atoms": 0.375, "formation_energy_eV_per_atom": -0.876, "structure_is_by_analogy": true}], "energy_above_that_mixture_meV_per_atom": -25}, "structure": {"cell": {"a": 4.229, "b": 16.628, "c": 4.095}, "sites": [["La", "4c", 0, 0.108, 0.25], ["Ni", "4c", 0, 0.3178, 0.25], ["Si", "4c", 0, 0.4591, 0.25], ["Si", "4c", 0, 0.75, 0.25]], "relaxed_in": "r²SCAN", "before_relaxation": {"source": "a calculated one from the Materials Project", "space_group": "Cmcm", "cell": {"a": 4.23, "b": 16.619, "c": 4.09}, "sites": [["La", "4c", 0, 0.1079, 0.25], ["Ni", "4c", 0, 0.3178, 0.25], ["Si", "4c", 0, 0.459, 0.25], ["Si", "4c", 0, 0.7501, 0.25]]}}, "measured": ["The measured Debye temperature is 451 K, from the low-temperature heat capacity (from a paper on the web site osti.gov)."], "notes_on_the_results": {"notes": ["The relaxed crystal is itself among the listed phases, one from the Materials Project, and the Materials Project or the COD lists a sample in its space group.", "No lower state came from starting with parallel or opposed spins."]}, "run_times": {"relaxation_and_ground_state": ["r²SCAN single point, 8 runs (8 atoms): from 10 s (288 k-points, light settings) to 56 s (280 k-points, spin-polarised, light settings) on 4 vCPUs, summing to 3.6 min.", "r²SCAN single point, 4 runs (16 atoms, spin-polarised, light settings): from 11 s (140 k-points) to 31 s (144 k-points) on 16 vCPUs (AMD EPYC), summing to 85 s.", "r²SCAN relaxation (8 atoms, 270 k-points, 6 steps): 13 s on 16 vCPUs (AMD EPYC).", "r²SCAN single point with band energies (8 atoms, 320 k-points, bands at 258 k-points): 11 s on 16 vCPUs (AMD EPYC).", "Together these used 44 vCPU-minutes."]}}